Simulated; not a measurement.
{"formula": "BaCa2Ag3", "space_group": "P4/mmm", "property": "relaxed structure and formation energy", "method": {"name": "r²SCAN", "program": "dft", "known_error": "On alloys and other crystals with few anions or none in our tests, it missed measured formation enthalpies by 0.05 eV per atom and volumes by 1.5% on average. Its competing phases and elements may have used any of our builds. Put on one zero, their energies agreed within 0.13 meV per atom in nine of ten, but about one magnetic run in fifty ended in another state."}, "notes": ["A learned potential took the relaxation's first steps, and DFT finished it. No distortion of lower symmetry was looked for, except any that an order of spins or orbitals brings, so the crystal may be unstable against one.", "The hull is built from a list of measured and predicted phases of these elements, in the same method. Most of those were relaxed by a learned potential and then loosely by DFT, which in a few left the potential's cell as it was.", "In our tests the cohesive energies of 22 transition metals missed by 0.4 eV per atom on average, and a compound carries its elements' errors in proportion.", "The states at the Fermi level are averaged over about 0.1 eV.", "A label such as Ag1 counts that element's sites, in the structure's order.", "The formation energy is relative to bcc Ba, fcc Ca and fcc Ag.", "Our list of phases has no other structure of this formula, so none was compared."], "values": {"formation_energy_eV_per_atom": -0.251, "energy_above_hull_meV_per_atom": 43, "cohesive_energy_eV_per_atom": 2.72, "band_gap_eV": 0.0, "states_at_fermi_level_per_eV_per_atom": 0.68, "unenhanced_sommerfeld_coefficient_mJ_per_K2_per_mol_of_atoms": 1.61, "density_g_per_cm3": 5.42, "volume_Å3_per_atom": 27.64, "magnetic_order": "none", "dimensions_of_bonding": 3, "is_polar": false, "nearest_neighbours_Å": {"Ca–Ag": 3.14, "Ba–Ag": 3.55}, "neighbours": {"Ba": "8 Ag at 3.55 Å, 4 Ba at 3.84 Å and 2 Ca at 3.88 Å", "Ca": "8 Ag (4 at 3.14 and 4 at 3.23 Å), 5 Ca (1 at 3.52 and 4 at 3.84 Å) and 1 Ba at 3.88 Å", "Ag1": "8 Ca at 3.23 Å and 2 Ag at 3.35 Å", "Ag2": "4 Ca at 3.14 Å, 1 Ag at 3.35 Å and 4 Ba at 3.55 Å"}, "lowest_mixture_of_other_formulas": [{"formula": "CaAg", "space_group": "Pnma", "share_of_atoms": 0.667, "formation_energy_eV_per_atom": -0.308, "structure_is_by_analogy": true}, {"formula": "BaAg", "space_group": "Pnma", "share_of_atoms": 0.333, "formation_energy_eV_per_atom": -0.267, "structure_is_from": "the Materials Project"}], "energy_above_that_mixture_meV_per_atom": 43}, "structure": {"cell": {"a": 3.837, "c": 11.268}, "sites": [["Ba", "1a", 0, 0, 0], ["Ca", "2g", 0, 0, 0.344], ["Ag", "1d", 0.5, 0.5, 0.5], ["Ag", "2h", 0.5, 0.5, 0.203]], "relaxed_in": "r²SCAN", "before_relaxation": {"source": "a calculated one from the Alexandria database", "space_group": "P4/mmm", "cell": {"a": 3.89, "c": 11.266}, "sites": [["Ba", "1a", 0, 0, 0], ["Ca", "2g", 0, 0, 0.3429], ["Ag", "1d", 0.5, 0.5, 0.5], ["Ag", "2h", 0.5, 0.5, 0.2025]]}}, "notes_on_the_results": {"notes": ["The CaAg in the mixture lies 2 meV per atom below a measured form, which is in space group Cmcm (COD 1509163).", "No lower state came from starting with parallel spins."]}, "run_times": {"relaxation_and_ground_state": ["The learned potential PET-MAD, first guess at the structure, which DFT may not use (6 atoms): 11 s on 4 vCPUs (AMD EPYC).", "r²SCAN single point, 5 runs (6 atoms): from 11 s (196 k-points, light settings) to 28 s (50 k-points, spin-polarised) on 4 vCPUs (Intel Xeon), summing to 89 s.", "r²SCAN relaxation (6 atoms, 256 k-points, 4 steps): 25 s on 4 vCPUs (Intel Xeon).", "r²SCAN single point with band energies (6 atoms, 256 k-points, bands at 126 k-points): 22 s on 4 vCPUs (Intel Xeon).", "Together these used 9.8 vCPU-minutes."]}}